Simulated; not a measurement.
{"formula": "Cd2OSe", "space_group": "I-42d", "property": "self-trapping of a carrier as a small polaron", "of": {"carrier": "electron"}, "method": {"name": "r²SCAN supercell at one k-point, searched from several distortions in PBEsol, with the carrier's self-interaction avoided by taking its energy from an orbital of the distorted, neutral cell and its forces from a run with a twentieth of it", "program": "VASP 6.6.1, with our DFT code for the permittivities", "known_error": "In 34 cases in oxides and halides, of which only three were free holes, it agreed with measurement on whether a carrier traps itself."}, "notes": ["A starting distortion around a single atom was calculated for Cd, and for no other element.", "The remaining notes are on the crystal's structure and ground state.", "The gap of an oxide of Zn, Cd, In or tetravalent Sn in r²SCAN is often half the real one."], "structure": {"cell": {"a": 5.609, "c": 10.962}, "sites": [["Cd", "8d", 0.1815, 0.25, 0.125], ["O", "4a", 0, 0, 0], ["Se", "4b", 0, 0, 0.5]], "relaxed_in": "r²SCAN", "starting_structure": "a calculated one from the Alexandria database"}, "values": {"trapping_energy_eV": 0.0}, "ground_state": {"method": "r²SCAN", "program": "our DFT code", "energy_above_hull_meV_per_atom": 84, "magnetic_order": "none"}, "notes_on_the_results": {"notes": ["The supercell has 48 atoms, and its images lie 10.4 Å apart. In that cell, at one mean-value k-point, away from Γ, VASP relaxed two starting distortions with PBEsol, in which none bound the electron, and then the likeliest of them with r²SCAN. In r²SCAN, at that k-point, the undistorted cell's lowest empty orbital is 41% on Cd, 35% on Se and 24% on O, counting only what lies within spheres about the atoms, which would miss much of it if it is s-like.", "No self-trapped electron was found. From the likeliest starting structure it spread too far to count as localised in both functionals, even when the forces that it exerts on the atoms were artificially increased. So the trapping energy is given as 0. A large polaron, wider than the cell, isn't ruled out."]}, "run_times": {"this_property": ["Our DFT code, r²SCAN single point (8 atoms, 75 k-points): 8 s on 4 vCPUs (Intel Xeon Platinum 8375C).", "Our DFT code, r²SCAN DFPT permittivity and Born charges with their ground state (8 atoms, 75 k-points): 7.1 min on 4 vCPUs (Intel Xeon 6975P-C).", "Our DFT code, r²SCAN DFPT Γ-point phonons with their ground state (8 atoms, 75 k-points): 57 min on 4 vCPUs (Intel Xeon Platinum 8375C)."]}}